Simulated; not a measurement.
{"formula": "Ca2NiRh3Sn4", "space_group": "P-4m2", "property": "Mössbauer parameters", "of": {"nucleus": "119Sn"}, "method": {"name": "r²SCAN", "program": "dft", "known_error": "In our tests its isomer shifts missed 27 measured ones by 0.12 mm/s on average, and its splittings were typically a quarter off, and too large for tin(II)."}, "notes": ["The parameters are for atoms at rest. Velocities are for the γ ray of 23.87 keV. The splitting has the sign of eQVzz, for the excited level's tabulated quadrupole moment Q of −132 mb (Stone, IAEA, INDC(NDS)-0833, 2021). A site's number counts its element's sites in the structure's order.", "The isomer shift is against CaSnO₃ or SnO₂, from the density at the nucleus by a straight line that is fitted to the measured shifts of 27 sites. How well it ranks similar crystals hasn't been tested.", "Spin–orbit coupling is left out, which can move the gradients at and beside Sn. In our tests it moved some heavy elements' by next to nothing, and Bi's in Bi₂Se₃ by over half."], "structure": {"cell": {"a": 4.477, "c": 10.535}, "sites": [["Ca", "2g", 0, 0.5, 0.2399], ["Ni", "1a", 0, 0, 0], ["Rh", "1b", 0.5, 0.5, 0], ["Rh", "2g", 0, 0.5, 0.6334], ["Sn", "1c", 0.5, 0.5, 0.5], ["Sn", "1d", 0, 0, 0.5], ["Sn", "2g", 0, 0.5, 0.8792]], "relaxed_in": "r²SCAN", "starting_structure": "a calculated one from the Alexandria database"}, "values": {"sites": {"Sn1": {"isomer_shift_mm_per_s": 1.68, "quadrupole_splitting_mm_per_s": 0.68, "Vzz_1e21_V_per_m2": -8.22, "asymmetry": 0, "Vzz_axis": "along c"}, "Sn2": {"isomer_shift_mm_per_s": 1.68, "quadrupole_splitting_mm_per_s": 0.6, "Vzz_1e21_V_per_m2": -7.21, "asymmetry": 0, "Vzz_axis": "along c"}, "Sn3": {"isomer_shift_mm_per_s": 1.7, "quadrupole_splitting_mm_per_s": -0.43, "Vzz_1e21_V_per_m2": 4.85, "asymmetry": 0.59, "Vzz_axis": "at right angles to c"}}, "mean_isomer_shift_mm_per_s": 1.69}, "ground_state": {"method": "r²SCAN", "program": "dft", "energy_above_hull_meV_per_atom": 51, "magnetic_order": "none"}, "notes_on_the_results": {"notes": ["By Löwdin's projections, Sn1's valence shell holds 1.35 s and 2.72 p electrons, of which the p orbital along the axis of Vzz holds 1.03 electrons, and the two across it 0.84 each on average; Sn2's valence shell holds 1.35 s and 2.72 p electrons, of which the p orbital along the axis of Vzz holds 1.02 electrons, and the two across it 0.85 each on average; Sn3's valence shell holds 1.41 s and 2.97 p electrons, of which the p orbital along the axis of Vzz holds 1.01 electrons, and the two across it 0.98 each on average. These counts move charge from anions to cations, so they compare only between sites with like neighbours, and to about 0.03 electron. In our tests an imbalance of under 0.2 electron followed the gradient poorly. In a few test crystals an s electron was worth about +3.6 mm/s of shift, and a p electron −0.4."]}, "run_times": {"this_property": ["r²SCAN single point with electric field gradients (10 atoms, 1,960 k-points): 44 s on 16 vCPUs (AMD EPYC).", "r²SCAN single point with electric field gradients (10 atoms, 864 k-points): 74 s on 4 vCPUs (AMD EPYC).", "r²SCAN single point (10 atoms, 432 k-points): 53 s on 4 vCPUs (AMD EPYC).", "Together these used 20 vCPU-minutes."]}}